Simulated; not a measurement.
{"formula": "K2Cd2PoO6", "space_group": "C2/m", "property": "electric field gradients and quadrupole couplings", "method": {"name": "r²SCAN", "program": "dft", "known_error": "In our tests on 74 crystals, 83 quadrupole couplings of various elements lay typically 10% from the measured ones, and within 25% four times in five, though small ones can be far off."}, "notes": ["The gradients are for atoms at rest. Vzz is the tensor's principal value of largest size. A coupling is the size of eQVzz/h, for the isotope's tabulated quadrupole moment Q (Stone, IAEA, INDC(NDS)-0833, 2021). A site's number counts its element's sites in the structure's order.", "Spin–orbit coupling is left out, which can move the gradients at and beside Po. In our tests it moved some heavy elements' by next to nothing, and Bi's in Bi₂Se₃ by over half.", "We haven't compared a gradient at Po with measurement, so the known error doesn't cover it.", "The remaining notes are on the crystal's structure and ground state.", "Nearly all the compounds of Po from which the hull is built are copies of like elements' compounds, so a missing competing phase is likelier than usual.", "The gap of an oxide of Zn, Cd, In or tetravalent Sn in r²SCAN is often half the real one."], "values": {"sites": {"K": {"Vzz_1e21_V_per_m2": -3.32, "asymmetry": 0.56, "Vzz_axis": "at 46° to its shortest bond (to O)", "isotope": "39K", "quadrupole_coupling_size_MHz": 4.85, "highest_NQR_line_MHz": 2.55}, "Cd": {"Vzz_1e21_V_per_m2": 7.89, "asymmetry": 0.18}, "Po": {"Vzz_1e21_V_per_m2": 6.27, "asymmetry": 0.4}, "O1": {"Vzz_1e21_V_per_m2": 10.2, "asymmetry": 0.05, "isotope": "17O", "quadrupole_coupling_size_MHz": 6.32, "highest_NQR_line_MHz": 1.9}, "O2": {"Vzz_1e21_V_per_m2": 10.7, "asymmetry": 0.16, "isotope": "17O", "quadrupole_coupling_size_MHz": 6.6, "highest_NQR_line_MHz": 1.97}}}, "structure": {"cell": {"a": 5.874, "b": 9.897, "c": 6.581, "beta": 109.2}, "sites": [["K", "4g", 0, 0.1793, 0], ["Cd", "4h", 0, 0.3365, 0.5], ["Po", "2c", 0, 0, 0.5], ["O", "4i", 0.2266, 0, 0.317], ["O", "8j", 0.2124, 0.1516, 0.6844]], "relaxed_in": "r²SCAN", "starting_structure": "a guess, made by putting other elements into another crystal's structure, with its cell estimated from like compounds, by learned potentials and a fit to DFT's volumes"}, "ground_state": {"method": "r²SCAN", "program": "dft", "energy_above_hull_meV_per_atom": 0, "magnetic_order": "none"}, "run_times": {"this_property": ["r²SCAN single point with electric field gradients (11 atoms, 245 k-points): 25 s on 4 vCPUs (Intel Xeon)."]}}